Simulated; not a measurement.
{"formula": "TlMo3Te3", "space_group": "P6_3/m", "property": "Seebeck coefficient against doping and temperature", "of": {"carriers": "electrons"}, "method": {"name": "Boltzmann equation at a constant relaxation time, on r²SCAN's bands with spin–orbit coupling and without rVV10", "program": "The DFT code and BoltzTraP2 26.3.1", "known_error": "In our tests on six undoped semimetals at 300 K, it had the wrong sign in four, and missed the measured coefficients by 9 to 177 μV/K. In later tests with the DFT code on ScAs and WSi₂, whose bands overlap by over 1 eV, it had the right signs, and missed their small coefficients by up to 7 μV/K. Our only test on a doped crystal whose bands overlap by over 0.1 eV in r²SCAN was Cu₃SbSe₄, which is really a semiconductor, and there it missed measured coefficients by up to 340 μV/K."}, "notes": ["BoltzTraP2 interpolated the bands from 395 k-points that symmetry leaves distinct, and misses further points near the edges by about 9 meV.", "Each mass is that of one parabolic band with as many electrons and the same conductivity or Seebeck coefficient. Those are of the electrons alone, and count the undoped crystal's own among them.", "While one sign of carrier conducts, the coefficient depends on how the relaxation time changes with energy, and not on its length. The second set of values has scattering in proportion to the density of states, which in doped crystals missed measurements by more, nearly always falling short, and sometimes had the wrong sign. Among undoped semimetals it had the measured sign in CoSi, NbP, NbAs, TaAs and ScAs, but on r²SCAN's bands not in Fe₂VAl.", "Doping only moves the Fermi level in the static crystal's bands, which is crude at 10²¹ per cm³. Phonon drag and polarons are left out, and whether the crystal can be so doped or so heated isn't calculated."], "caution": "Some of these results are doubtful; see the notes after them.", "structure": {"cell": {"a": 9.542, "c": 4.582}, "sites": [["Tl", "2c", "1/3", "2/3", 0.25], ["Mo", "6h", 0.029, 0.1719, 0.25], ["Te", "6h", 0.3686, 0.3062, 0.25]], "relaxed_in": "r²SCAN+rVV10", "starting_structure": "a measured one from the Crystallography Open Database"}, "values": {"net_doping_per_cm3": [1e+18, 1e+19, 1e+20, 1e+21], "seebeck_coefficient_microvolt_per_K": {"300 K": [26, 24, -15, -6], "600 K": [7, 6, 1, -18], "900 K": [-2, -2, -3, -21]}, "seebeck_coefficient_with_scattering_by_density_of_states_microvolt_per_K": {"300 K": [28, 25, -11, 141], "600 K": [20, 20, 23, 97], "900 K": [19, 20, 27, 79]}, "seebeck_coefficient_by_axis_microvolt_per_K": {"a": {"300 K": [-16, -17, -24, -37], "600 K": [-41, -42, -51, -78], "900 K": [-68, -69, -79, -114]}, "c": {"300 K": [27, 25, -14, -4], "600 K": [8, 7, 2, -16], "900 K": [-1, -1, -2, -18]}}, "conductivity_over_relaxation_time_1e18_per_ohm_m_s": {"300 K": [42, 41, 39, 50], "600 K": [45, 45, 44, 50], "900 K": [46, 46, 46, 50]}, "conductivity_over_relaxation_time_by_axis_1e18_per_ohm_m_s": {"a": {"300 K": [1.2, 1.2, 1.4, 2.9], "600 K": [1.3, 1.3, 1.4, 2.7], "900 K": [1.3, 1.3, 1.4, 2.7]}, "c": {"300 K": [120, 120, 110, 140], "600 K": [130, 130, 130, 150], "900 K": [140, 140, 140, 140]}}, "undoped_seebeck_coefficient_microvolt_per_K": {"300 K": 26, "600 K": 7, "900 K": -2}, "undoped_seebeck_coefficient_with_scattering_by_density_of_states_microvolt_per_K": {"300 K": 28, "600 K": 20, "900 K": 19}, "undoped_seebeck_coefficient_by_axis_microvolt_per_K": {"a": {"300 K": -16, "600 K": -41, "900 K": -68}, "c": {"300 K": 27, "600 K": 8, "900 K": -1}}, "undoped_conductivity_over_relaxation_time_1e18_per_ohm_m_s": {"300 K": 42, "600 K": 45, "900 K": 46}, "undoped_conductivity_over_relaxation_time_by_axis_1e18_per_ohm_m_s": {"a": {"300 K": 1.2, "600 K": 1.3, "900 K": 1.3}, "c": {"300 K": 120, "600 K": 130, "900 K": 140}}, "undoped_carriers_of_each_sign_per_cm3": {"300 K": 5.4e+19, "600 K": 9.1e+19, "900 K": 1.5e+20}, "fermi_level_above_the_conduction_band_bottom_eV": {"300 K": [0.16, 0.17, 0.22, 0.36], "600 K": [0.15, 0.15, 0.19, 0.34], "900 K": [0.12, 0.12, 0.15, 0.31]}, "conductivity_mass_in_electron_masses": {"300 K": [0.085, 0.086, 0.1, 0.57], "600 K": [0.14, 0.14, 0.17, 0.58], "900 K": [0.26, 0.26, 0.29, 0.66]}, "seebeck_mass_in_electron_masses": {"300 K": [0.43, 0.44, 0.51, 0.2], "600 K": [0.47, 0.48, 0.51, 0.51], "900 K": [0.6, 0.6, 0.62, 0.7]}, "highest_power_factor_over_relaxation_time_1e10_W_per_m_K2_s": {"300 K": 2.4, "600 K": 1.6, "900 K": 2.3}, "doping_at_that_power_factor_per_cm3": {"300 K": 2e+20, "600 K": 1e+21, "900 K": 1e+21}, "seebeck_coefficient_at_that_power_factor_microvolt_per_K": {"300 K": -24, "600 K": -18, "900 K": -21}, "overlap_of_these_bands_eV": 0.19}, "ground_state": {"method": "r²SCAN+rVV10", "program": "dft", "energy_above_hull_meV_per_atom": 0, "magnetic_order": "none"}, "notes_on_the_results": {"notes": ["The undoped crystal's own electrons and holes change the coefficient by 10 μV/K or more up to 10²⁰ per cm³ at 300 K, up to 10²¹ at 600 K and up to 10²¹ at 900 K, and the second set's often at heavier doping and lower temperature too. Those values, of which some even have their sign reversed, hang on the overlap, and on giving electrons and holes the same relaxation time. r²SCAN can close a real gap. HSE06 gives these bands no gap.", "The bands have an overlap of 0.19 eV, against an overlap of 0.21 eV without spin–orbit coupling. A narrow gap or an overlap can change much with the method, and these results with it.", "Within 0.3 eV of their bottom, the conduction bands have minima at A (one valley). Valleys with a barrier of under 15 meV between them count as one.", "If the real crystal has a gap, even HSE06 may leave it too narrow or closed, since the structure was relaxed without one, which can move the bonds that set it.", "The undoped values hang on the overlap, and the coefficient above all on the assumption that electrons and holes have the same relaxation time. At 900 K the two sets disagree even in its sign, so the bands alone don't settle it.", "The values without an axis are for grains of all orientations side by side. It can conduct under 5% as well in the plane of a and b as it does at best, so the coefficient there is of little use, and a few carriers of the other sign can set it.", "The highest power factor is sought among the dopings of 10¹⁷ to 10²¹ per cm³ that give the coefficient the carriers' own sign, and leave the Fermi level within 0.5 eV of the overlap. At 600 and 900 K it is still rising at one of those limits. At 300, 600 and 900 K its coefficient is under 100 μV/K in size, so the carriers' own conduction of heat would leave a poor thermoelectric.", "The remaining notes are on the crystal's structure and ground state.", "An estimate puts this formula's other structure higher. It rests on a stored DFT result in the DFT code's r²SCAN, shifted by a fit to the scale of the DFT code's r²SCAN+rVV10. Only the shift depends on a structure that a learned potential relaxed."]}, "run_times": {"this_property": ["r²SCAN single point, 2 runs (14 atoms): 19 s (45 k-points) and 32 s (128 k-points) on 4 vCPUs (Intel Xeon).", "r²SCAN single point (14 atoms, 297 k-points): 6 s on 16 vCPUs (AMD EPYC).", "r²SCAN single point with band energies, 2 runs (14 atoms, 112 k-points): 14 s (bands at 58 k-points) and 30 s (bands at 283 k-points) on 16 vCPUs (Intel Xeon).", "r²SCAN single point with band energies (14 atoms, 112 k-points, bands at 18 k-points): 41 s on 4 vCPUs (Intel Xeon).", "r²SCAN+SOC single point with band energies, 5 runs (14 atoms, 63 k-points): from 18 s (bands at 20 k-points) to 95 s (bands at 73 k-points) on 16 vCPUs, summing to 5.7 min.", "BoltzTraP2, band interpolation and Boltzmann transport (14 atoms, 14 bands, 395 irreducible k-points): 10 s on 4 vCPUs (AMD EPYC).", "BoltzTraP2, band interpolation and search for valleys (14 atoms, 14 bands, 395 irreducible k-points): 6 s on 4 vCPUs (AMD EPYC).", "Together these used 1.9 vCPU-hours."]}}